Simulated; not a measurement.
{"formula": "SrHg2Br6", "space_group": "C2/m", "property": "spin–orbit splittings at the band edges", "method": {"name": "r²SCAN with spin–orbit coupling", "program": "dft", "known_error": "In our tests on 11 semiconductors with no atom heavier than tellurium, r²SCAN's split-off energies were typically 5% under the measured ones (in Carrier and Wei, arXiv:cond-mat/0403409), while its gaps are usually too narrow, and its spin splittings have had only one test against measurement (Sakano et al., arXiv:1205.3005)."}, "notes": ["The bands, and so the gap, were made self-consistent with spin–orbit coupling, with no atom moved.", "The crystal has an inversion, which with time reversal keeps every level twofold, so no band's spins are split.", "Coordinates of k are in the reciprocal axes of the conventional cell.", "The remaining notes are on the crystal's structure and ground state.", "The gap of a halide in r²SCAN+rVV10 is typically 25 to 35% too narrow, by our tests."], "caution": "The crystal's structure or ground state is in some doubt; see the notes after the results.", "structure": {"cell": {"a": 14.525, "b": 4.486, "c": 10.029, "beta": 116.62}, "sites": [["Sr", "2a", 0, 0, 0], ["Hg", "4i", 0.1673, 0, 0.7143], ["Br", "4i", 0.0168, 0, 0.3173], ["Br", "4i", 0.2729, 0, 0.3712], ["Br", "4i", 0.3507, 0, 0.9805]], "relaxed_in": "r²SCAN+rVV10", "starting_structure": "a calculated one from the Alexandria database"}, "values": {"r²SCAN_gap_without_the_coupling_eV": 1.73, "r²SCAN_gap_with_the_coupling_eV": 1.71, "valence_top_at": "zone-boundary point k = (0, 0, 0.5)", "conduction_bottom_at": "Γ", "valence_spin_splitting_meV": 0, "valence_spin_splitting_coefficient_α_eV_Å": 0, "conduction_spin_splitting_meV": 0, "conduction_spin_splitting_coefficient_α_eV_Å": 0}, "ground_state": {"method": "r²SCAN+rVV10", "program": "dft", "energy_above_hull_meV_per_atom": 62, "magnetic_order": "none"}, "notes_on_the_results": {"notes": ["Without the coupling, neither edge is a threefold level that lies clear of the other bands, so no split-off energy is given.", "The remaining notes are on the crystal's structure and ground state.", "The crystal's relaxation moved far from the starting structure."]}, "run_times": {"this_property": ["r²SCAN single point, 2 runs (9 atoms): 8 s (36 k-points) and 19 s (144 k-points) on 4 vCPUs (Intel Xeon).", "r²SCAN single point with band energies (9 atoms, 36 k-points, bands at 90 k-points): 5 s on 16 vCPUs (AMD EPYC).", "r²SCAN single point with band energies (9 atoms, 36 k-points, bands at 21 k-points): 12 s on 4 vCPUs (Intel Xeon).", "r²SCAN+SOC single point with band energies (9 atoms, 36 k-points, with a search for the band edges over many further k-points): 8 s on 16 vCPUs (AMD EPYC).", "Together these used 6.1 vCPU-minutes."]}}